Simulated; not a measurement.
{"formula": "Rb2LaNpO6", "space_group": "Fm-3m", "property": "relaxed structure and formation energy", "method": {"name": "r²SCAN", "program": "dft", "known_error": "On compounds of Pa to Cm in our tests, with or without rVV10, it missed over 50 measured formation enthalpies by 0.07 to 0.08 eV per atom and 147 volumes by 2.2% on average."}, "notes": ["A learned potential took the relaxation's first steps, and DFT finished it. No distortion of lower symmetry was looked for, except any that an order of spins or orbitals brings, so the crystal may be unstable against one.", "The values with spin–orbit coupling rest on a further run, with no atom moved. All the others leave it out. With Pa to Cm we haven't tested the coupling's effect on the formation energy against measurement, and it can differ much between functionals and between programs.", "The hull is built from a list of measured and predicted phases of these elements, in the same method. Most of those were relaxed by a learned potential and then loosely by DFT, which in a few left the potential's cell as it was.", "In our tests the cohesive energies of Th to Cm missed by up to 1 eV per atom.", "The formation energy is relative to bcc Rb, double hcp La, α-Np and O₂ molecules.", "Our list of phases has no other structure of this formula, so none was compared.", "Neptunium has no stable isotope, so this crystal is radioactive.", "Where empty 5f levels set the gap, that in r²SCAN can be far narrower than a hybrid functional's, and we haven't tested it against measurement.", "With spin–orbit coupling a gap in r²SCAN is usually too narrow, so it needn't be nearer the real one than the gap without."], "structure": {"cell": {"a": 8.846}, "sites": [["Rb", "8c", 0.25, 0.25, 0.25], ["La", "4a", 0, 0, 0], ["Np", "4b", 0.5, 0.5, 0.5], ["O", "24e", 0.2717, 0, 0]], "relaxed_in": "r²SCAN", "before_relaxation": {"source": "a calculated one from the Alexandria database", "space_group": "Fm-3m", "cell": {"a": 8.907}, "sites": [["Rb", "8c", 0.25, 0.25, 0.25], ["La", "4a", 0, 0, 0], ["Np", "4b", 0.5, 0.5, 0.5], ["O", "24e", 0.2711, 0, 0]]}}, "values": {"formation_energy_eV_per_atom": -2.825, "energy_above_hull_meV_per_atom": 14, "cohesive_energy_eV_per_atom": 5.51, "band_gap_eV": 1.36, "gap_is_direct": true, "least_direct_gap_eV": 1.36, "density_g_per_cm3": 6.17, "volume_Å3_per_atom": 17.31, "magnetic_order": "none", "formation_energy_with_spin_orbit_eV_per_atom": -2.867, "band_gap_with_spin_orbit_eV": 0.95, "least_direct_gap_with_spin_orbit_eV": 0.97, "dimensions_of_bonding": 3, "is_polar": false, "nearest_neighbours_Å": {"Np–O": 2.02, "La–O": 2.4, "Rb–O": 3.13}, "neighbours": {"Rb": "12 O at 3.13 Å [RbO₁₂ cuboctahedron]", "La": "6 O at 2.40 Å [LaO₆ octahedron]", "Np": "6 O at 2.02 Å [NpO₆ octahedron]", "O": "1 Np at 2.02 Å, 1 La at 2.40 Å and 4 Rb at 3.13 Å"}, "shortest_distances_of_other_pairs_Å": {"Rb–La": 3.83, "Rb–Np": 3.83}, "lowest_mixture_of_other_formulas": [{"formula": "Rb2NpO4", "space_group": "I4/mmm", "share_of_atoms": 0.583, "formation_energy_eV_per_atom": -2.708, "structure_is_from": "the Materials Project"}, {"formula": "La6NpO12", "space_group": "R-3", "share_of_atoms": 0.317, "formation_energy_eV_per_atom": -3.68, "structure_is_by_analogy": true}, {"formula": "RbO2", "space_group": "Immm", "share_of_atoms": 0.1, "formation_energy_eV_per_atom": -0.936, "structure_is_by_analogy": true}], "energy_above_that_mixture_meV_per_atom": 14}, "notes_on_the_results": {"notes": ["Through its 6 O, La shares corners with 6 Np. Through its 6 O, Np shares corners with 6 La. That count leaves out Rb.", "The relaxed crystal is itself among the listed phases, one from Alexandria.", "No moments survive from a start with parallel spins.", "The band gap is direct, at Γ."]}, "run_times": {"relaxation_and_ground_state": ["The learned potential PET-OMat, first guess at the structure, which DFT may not use (10 atoms): 9 s on 4 vCPUs (Intel Xeon).", "r²SCAN single point, 4 runs (10 atoms): from 5 s (4×4×4 k-mesh) to 51 s (4×4×4 k-mesh, spin-polarised) on 4 vCPUs (Intel Xeon), summing to 79 s.", "r²SCAN relaxation (10 atoms, 4×4×4 k-mesh, 5 steps): 25 s on 4 vCPUs (Intel Xeon).", "r²SCAN single point with band energies, 2 runs (10 atoms, 4×4×4 k-mesh): 7 s (bands at 2 k-points) and 11 s (bands at 32 k-points) on 4 vCPUs (Intel Xeon).", "r²SCAN+SOC single point with band energies (10 atoms, 4×4×4 k-mesh, bands at 7 k-points): 40 s on 4 vCPUs (Intel Xeon).", "r²SCAN+SOC single point with band energies (10 atoms, 4×4×4 k-mesh, with a search for the band edges over many further k-points): 27 s on 16 vCPUs (Intel Xeon).", "Together these used 19 vCPU-minutes."]}}